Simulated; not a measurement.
{"formula": "BiScOsO6", "space_group": "P-31c", "property": "magnetic ground state among collinear orders", "method": {"name": "r²SCAN", "program": "dft", "known_error": "On oxides and halides that come out as metals without a U in our tests, it told rightly whether a magnet has a net moment or is an antiferromagnet in 25 of 44, and gave moments to 32 of 38 that have no magnetic order. Its competing phases and elements may have used any of our builds. Put on one zero, their energies agreed within 0.13 meV per atom in nine of ten, but about one magnetic run in fifty ended in another state."}, "notes": ["The moments are spins alone, and a site's is that within a sphere whose radius is about 0.4 of its atom's shortest bond. That holds only a third to three quarters of a 4d or 5d ion's spin.", "The values with spin–orbit coupling rest on a further run, with no atom moved and the spins started along c. All the others leave it out.", "The polarisation is averaged over about 0.1 eV.", "Without a U, r²SCAN can turn an insulating oxide or halide with moments into a metal.", "The magnetic orders were compared without spin–orbit coupling, which is strong on Os, and can change which is lowest.", "r²SCAN can give a metal moments that are too large, or that the real one lacks, and can choose the wrong order."], "caution": "Some of these results are doubtful; see the notes after them.", "structure": {"cell": {"a": 5.288, "c": 9.726}, "sites": [["Bi", "2b", 0, 0, 0], ["Sc", "2c", "1/3", "2/3", 0.25], ["Os", "2d", "2/3", "1/3", 0.25], ["O", "12i", 0.0235, 0.3743, 0.639]], "relaxed_in": "r²SCAN", "starting_structure": "a calculated one from the Alexandria database"}, "values": {"magnetic_order": "ferromagnetic", "kind_of_order_is_decided_in_this_method": true, "net_moment_μB_per_formula_unit": 2.0, "magnetisation_T": 0.2, "site_moments_μB": {"Os": 0.94, "O": 0.07}, "spin_polarisation_at_fermi_level_percent": 100, "whole_band_gap_of_the_insulating_spin_eV": 0.52, "with_spin_orbit": {"sizes_of_spin_moments_μB": {"Os": 0.86}, "net_spin_moment_μB_per_formula_unit": 1.87}, "without_it_on_the_same_k_points": {"sizes_of_spin_moments_μB": {"Os": 0.94}, "net_spin_moment_μB_per_formula_unit": 2.0}, "list_of_orders": [{"order": "parallel spins", "energy_meV_per_magnetic_atom": 0}, {"order": "spins opposed in 2/3 of the Os–Os pairs at 5.29 Å and 2/3 at 5.74 Å", "energy_meV_per_magnetic_atom": 17.5}, {"order": "spins opposed in none of the Os–Os pairs at 5.29 Å and half at 5.74 Å", "energy_meV_per_magnetic_atom": 18.7}, {"order": "spins opposed in 2/3 of the Os–Os pairs at 5.29 Å and half at 5.74 Å", "energy_meV_per_magnetic_atom": 29}]}, "ground_state": {"method": "r²SCAN", "program": "dft", "energy_above_hull_meV_per_atom": 46}, "notes_on_the_results": {"notes": ["By their coarse meshes of k-points, the list's energies can be several meV off.", "This is the lowest state found from nine collinear starts. The list's distances and energies, per Os, are from rougher runs with fewer k-points, on the structure relaxed from parallel spins. With the two compared states relaxed and with the full k-points, the best other state lies 14.9 meV per Os higher. The list leaves out further states, from +34 up.", "The Os ions lie on a symmetry axis and, by a rough count from the net moment, may have their d level partly filled. Uniform strains that split it led to no clearly lower state, but no run started from a Jahn–Teller distortion that alternates from ion to ion. So r²SCAN could have missed a gap that needs such a distortion, or an order of the orbitals or charges.", "It is a half-metal, with its gap in the minority spin."]}}